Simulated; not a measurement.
{"formula": "Y4CuIn", "space_group": "P2_1/m", "property": "electric field gradients and quadrupole couplings", "method": {"name": "r²SCAN", "program": "dft", "known_error": "In our tests on 74 crystals, 83 quadrupole couplings of various elements lay typically 10% from the measured ones, and within 25% four times in five, though small ones can be far off."}, "notes": ["The gradients are for atoms at rest. Vzz is the tensor's principal value of largest size. A coupling is the size of eQVzz/h, for the isotope's tabulated quadrupole moment Q (Stone, IAEA, INDC(NDS)-0833, 2021). A site's number counts its element's sites in the structure's order.", "Spin–orbit coupling is left out, which can move the gradients at and beside In. In our tests it moved some heavy elements' by next to nothing, and Bi's in Bi₂Se₃ by over half."], "caution": "Some of these results are doubtful; see the notes after them.", "values": {"sites": {"Y1": {"Vzz_1e21_V_per_m2": -3.2, "asymmetry": 0.54}, "Y2": {"Vzz_1e21_V_per_m2": -6.27, "asymmetry": 0.31}, "Y3": {"Vzz_1e21_V_per_m2": 7.31, "asymmetry": 0.74}, "Cu": {"Vzz_1e21_V_per_m2": 7.04, "asymmetry": 0.18, "Vzz_axis": "along a", "isotope": "63Cu", "quadrupole_coupling_size_MHz": 37.5, "highest_NQR_line_MHz": 18.8}, "In": {"Vzz_1e21_V_per_m2": 5.36, "asymmetry": 0.53, "isotope": "115In", "quadrupole_coupling_size_MHz": 100, "highest_NQR_line_MHz": 16.3}}}, "structure": {"cell": {"a": 5.305, "b": 7.133, "c": 8.69, "beta": 99.55}, "sites": [["Y", "2e", 0.1438, 0.25, 0.0479], ["Y", "2e", 0.7863, 0.25, 0.6279], ["Y", "4f", 0.3225, 0.5158, 0.7451], ["Cu", "2e", 0.6321, 0.25, 0.9474], ["In", "2e", 0.2271, 0.25, 0.4165]], "relaxed_in": "r²SCAN", "starting_structure": "a calculated one from the Alexandria database"}, "ground_state": {"method": "r²SCAN", "program": "dft", "energy_above_hull_meV_per_atom": 53, "magnetic_order": "none"}, "notes_on_the_results": {"notes": ["By Löwdin's projections, Cu's d orbitals hold 9.66 electrons, and dxy + dx²−y² − (dxz + dyz)/2 − dz² is +0.02, with z along the axis of Vzz. These counts move charge from anions to cations, so they compare only between sites with like neighbours, and to about 0.03 electron. A positive imbalance makes Vzz more positive, but uneven p orbitals, which aren't counted, often outweigh it.", "At Y1, Y2, Y3 and In, a coarser mesh of k-points may change the gradient by up to a quarter, or by 0.04 × 10²¹ V/m² where it is small."]}, "run_times": {"this_property": ["r²SCAN single point with electric field gradients, 2 runs (12 atoms): 16 s (288 k-points) and 29 s (624 k-points) on 16 vCPUs (AMD EPYC).", "r²SCAN single point (12 atoms, 288 k-points): 23 s on 16 vCPUs (AMD EPYC).", "Together these used 18 vCPU-minutes."]}}